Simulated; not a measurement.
{"property": "adsorption energy", "adsorbate": "CF4", "adsorbate_name": "carbon tetrafluoride", "adsorbate_formula": "CF4", "surface": "bare NiAl(110)", "series": ["Adsorption of the fluoromethanes on bare NiAl(110), changing the number of F", "Adsorption of the fluorocarbons on bare NiAl(110), changing the carbon frame", "Adsorption of CFx on bare NiAl(110), changing the number of F", "Adsorption of compounds of C on bare NiAl(110), changing the ligands", "Adsorption of the compounds MF4 on bare NiAl(110), changing the central atom M", "Adsorption of CF4 on bare silicides and aluminides, changing the compound"], "definition": "The energy of the slab with one adsorbate, less those of the relaxed clean slab and the free adsorbate, so that a negative one means binding. It has no zero-point, thermal or spin–orbit term.", "method": "Plane-wave PAW DFT, with a dipole correction and Gaussian smearing of 0.2 eV, extrapolated to none. r²SCAN+rVV10 relaxed the slabs at a cutoff of 570 eV with a shifted 2×2 mesh, and their energies are single points with a Γ-centred 3×3 mesh. rev-vdW-DF2 and vdW-DF2 each relaxed the lowest structure and its references again, with no search of its own (so a looser form may be lower in it) and with the slab scaled to its own lattice, at 510 eV (570 for vdW-DF2). The free adsorbate is in a box, at Γ with 0.01 eV of smearing. The DFT code's cutoffs are the middle of a smooth edge, and its single points have its search for lower electronic states. The slab's runs have no spin.", "slab": "The slab was cut from the bulk crystal, with 4 atomic layers. The lowest 2 are held at the bulk's places. Its cell has 32 Ni and 32 Al, and one adsorbate on one side, which is 1.08 per nm².", "search": "The learned potential PET-MAD with D3 and another learned potential proposed poses from 208 starts and 48 further moves. DFT took a few steps in 10 trials, and went on to relax 4. The search was for the whole molecule, and didn't look for its reactions, whose products may lie much lower. Starts were put in contact, so a barrier may lie between the gas and a structure here.", "known_errors": "Against 16 measured energies of NH₃ and small organic molecules on Cu, Ag, Au and Pt, r²SCAN+rVV10 failed our check. It missed them by 0.22 eV on average (31% of their mean), always binding too strongly, and changes between like cases by 0.22 eV (42%). The other methods' errors in the energies were 11% in rev-vdW-DF2, 34% in vdW-DF2 and 55% in RPBE (4 cases). None of those adsorbates had F. Against the RPA on its own structures, on Cu, Ru, Mo and TiN, r²SCAN+rVV10 bound molecules more strongly by 0.42 eV on average (44%, in 38 cases), and atoms and radicals by 0.45 eV (12%, in 17). rev-vdW-DF2 did so by 21% and 13%. In 70 random cases, two searches that were at least as thorough as this one differed by over 0.05 eV in five (by up to 1.2 eV, or about 50%), and in a sixth only one of them found a minimum with the molecule whole. So a lower structure is missed in a few per cent or more. In 25 cases, 1.3 to 2 times the area moved the energy by 0.02 eV on average (1%), and 0.19 at most. On ten metallic faces two more held layers moved CO's and O's energies by 0.06 eV on average (2%), and by 0.13 at most.", "adsorption_energy_eV": {"r²SCAN+rVV10": -0.17, "rev-vdW-DF2": -0.14, "vdW-DF2": -0.16}, "agreement": "The 3 functionals agree on the sign. They span 0.03 eV, or 18% of r²SCAN+rVV10's value.", "in_r²SCAN+rVV10": {"geometry": {"about": "A bond here is a distance within 0.4 Å of the sum of two covalent radii, or 0.3 Å with H.", "binding": "No atom of it is within bonding distance of the surface, and it has no ordinary hydrogen bond.", "pair_that_comes_nearest_to_a_bond_ang": {"adsorbate F to surface Al": 3.49}, "height_of_its_lowest_F_over_the_outermost_Al_and_Ni_ang": 3.51, "its_most_changed_bonds_free_and_adsorbed_ang": {"C–F": [[1.324, 1.326], [1.324, 1.323], [1.324, 1.324], [1.324, 1.324]]}, "largest_move_in_the_slab_but_for_H_ang": {"Al": 0.01}, "shortest_distance_to_its_periodic_images_ang": 7.77}, "parts_of_the_energy_eV": {"straining_the_slab": 0.0, "straining_the_adsorbate": 0.0, "joining_the_two_in_those_shapes": -0.18}, "rVV10's_term_within_the_whole_eV": -0.13, "bader_charges_e": {"net_on_the_adsorbate's_atoms": -0.04}, "dipole_of_the_free_adsorbate_debye": 0.0, "work_function_clean_and_covered_eV": [4.87, 4.8], "vibrations": {"about": "Harmonic and unscaled. The slab is fixed. Modes against the surface are rough, and those under 100 cm⁻¹ aren't listed.", "free_per_cm": [1242, 1238, 1238, 901, 623, 623, 623, 429, 429], "adsorbed_per_cm": [1242, 1227, 1220, 899, 622, 621, 620, 429, 428], "change_of_zero_point_energy_on_adsorption_eV": 0.01}, "structure": {"about": "In Å, from the slab's nearest atom, with z along the outward normal.", "cell_ang": [[11.43, 0.0, 0.0], [-5.715, 8.082, 0.0], [0.0, 0.0, 23.0]], "adsorbate": ["C 0.05 -1.84 3.86", "F -0.83 -2.73 3.43", "F 1.25 -2.17 3.41", "F -0.28 -0.64 3.42", "F 0.06 -1.83 5.19"], "nearest_atoms_of_the_slab": ["Al 0.00 0.00 0.00", "Ni 1.43 -2.02 -0.19", "Ni -1.43 -2.02 -0.19", "Al 0.00 -4.04 0.00", "Al -2.86 -4.04 0.01", "Al 2.86 -4.04 0.01", "Al -2.86 0.00 0.01", "Al 2.86 0.00 0.01", "Ni -1.43 2.02 -0.19", "Ni 4.29 -2.02 -0.19"]}}, "as_the_other_functionals_relaxed_it": {"rev-vdW-DF2": {"lattice_longer_by_percent": 0.8, "distance_from_its_F_to_Al_ang": 3.64}, "vdW-DF2": {"lattice_longer_by_percent": 2.8, "distance_from_its_F_to_Al_ang": 3.67}}, "orbital_levels_from_the_vacuum_eV": {"about": "An empty level within 1.2 eV of the vacuum is left out.", "r²SCAN+rVV10": {"free_adsorbate": {"highest_filled": -10.92}}}, "runs_below": "They are those on the slab with its adsorbate, and any that ran out of memory. The references' had like inputs, and are left out with their warnings. The first steps were stopped after six on purpose, which the DFT code can call a failure.", "run_times": ["relaxations with a learned potential, and not DFT (69 atoms): 18 s on one shared H100.", "search for poses with the learned potential PET-MAD-S 1.6.0 and D3 (69 atoms): 806 s on 16 vCPUs (AMD EPYC).", "r²SCAN+rVV10 first steps from several poses in the DFT code, 3 runs (69 atoms): 162 to 392 s each on 8 vCPUs (AMD EPYC).", "r²SCAN+rVV10 relaxation, 3 runs (69 atoms): 28 to 52 s each on 8 vCPUs (AMD EPYC, Intel Xeon).", "r²SCAN+rVV10 forces at displaced structures, for vibrations, in the DFT code (69 atoms): 1,974 s on 8 vCPUs (Intel Xeon).", "r²SCAN+rVV10 single point, 4 runs (69 atoms): 167 to 573 s each on 8 vCPUs (AMD EPYC, Intel Xeon).", "rev-vdW-DF2 relaxation (69 atoms): 335 s on 8 vCPUs (AMD EPYC).", "rev-vdW-DF2 single point (69 atoms): 168 s on 8 vCPUs (Intel Xeon).", "vdW-DF2 relaxation (69 atoms): 318 s on 8 vCPUs (AMD EPYC).", "vdW-DF2 single point (69 atoms): 50 s on 8 vCPUs (AMD EPYC)."]}